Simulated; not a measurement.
{"formula": "Y8Cu7MgO20", "space_group": "P1", "property": "band gap", "method": {"name": "HSE06, without phonons or spin–orbit coupling", "program": "dft", "known_error": "In our tests on nine magnetic oxides of copper, HSE06's gap was always wider than the measured one, by 1.4 eV on average."}, "notes": ["The least direct gap is taken within one spin.", "Excitations within a partly filled d shell can absorb light far below this gap.", "Coordinates of k are in the reciprocal axes of the conventional cell.", "The remaining notes are on the crystal's structure and ground state.", "r²SCAN can choose the wrong magnetic order, or give one to a crystal that really has none."], "caution": "The crystal's structure or ground state is in some doubt; see the notes after the results.", "structure": {"cell": {"a": 3.496, "b": 10.795, "c": 12.493, "alpha": 90.37, "beta": 90.09, "gamma": 90.28}, "sites": [["Y", "1a", 0, 0, 0], ["Y", "1a", 0.0035, 0.1671, 0.6753], ["Y", "1a", 0.0369, 0.6681, 0.6698], ["Y", "1a", 0.0386, 0.5013, 0.0074], ["Y", "1a", 0.496, 0.4152, 0.5036], ["Y", "1a", 0.4893, 0.2475, 0.177], ["Y", "1a", 0.553, 0.7502, 0.1746], ["Y", "1a", 0.549, 0.9155, 0.5034], ["Cu", "1a", 0.1123, 0.9687, 0.2866], ["Cu", "1a", 0.1154, 0.6963, 0.3888], ["Cu", "1a", 0.4395, 0.2222, 0.8903], ["Cu", "1a", 0.4407, 0.9464, 0.7842], ["Cu", "1a", 0.6121, 0.4516, 0.7882], ["Cu", "1a", 0.9277, 0.1952, 0.3915], ["Cu", "1a", 0.9318, 0.4689, 0.2879], ["Mg", "1a", 0.5241, 0.7104, 0.885], ["O", "1a", -0.0017, 0.5312, 0.4382], ["O", "1a", -0.0023, 0.3804, 0.15], ["O", "1a", -0.0013, 0.6061, 0.8456], ["O", "1a", 0.049, 0.8829, 0.1466], ["O", "1a", 0.0437, 0.7837, 0.5247], ["O", "1a", 0.0502, 0.0306, 0.4363], ["O", "1a", 0.0533, 0.6335, 0.2407], ["O", "1a", 0.1312, 0.0842, 0.8379], ["O", "1a", 0.4273, 0.8338, 0.3379], ["O", "1a", 0.5057, 0.2839, 0.7416], ["O", "1a", 0.5047, 0.1358, 0.0277], ["O", "1a", 0.5033, 0.8857, 0.9328], ["O", "1a", 0.5084, 0.0361, 0.6478], ["O", "1a", 0.5357, 0.6299, 0.0316], ["O", "1a", 0.537, 0.7817, 0.7306], ["O", "1a", 0.5422, 0.5311, 0.6522], ["O", "1a", 0.5507, 0.3911, 0.9325], ["O", "1a", 0.6198, 0.3326, 0.3402], ["O", "1a", 0.9853, 0.1333, 0.2419], ["O", "1a", 0.9986, 0.2833, 0.5294]], "relaxed_in": "r²SCAN", "starting_structure": "a calculated one from the Materials Project"}, "values": {"band_gap_eV": 3.16, "gap_type": "between opposite spins", "valence_top_at": "zone-boundary point k = (0, 0.5, −0.5)", "conduction_bottom_at": "Γ", "least_direct_gap_eV": 3.19, "least_direct_gap_at": "zone-boundary point k = (0, 0, 0.5)", "sizes_of_the_largest_moments_within_atomic_spheres_μB": {"Cu": 0.71, "O": 0.17}}, "ground_state": {"method": "r²SCAN", "program": "dft", "energy_above_hull_meV_per_atom": 41, "band_gap_eV": 1.1, "magnetic_order": "ferrimagnetic", "kind_of_order_is_decided_in_this_method": false}, "notes_on_the_results": {"notes": ["The valence top is in the minority spin, and the conduction bottom in the other.", "The remaining notes are on the crystal's structure and ground state.", "The magnetic order is undecided, since the lowest states are too close to rank with confidence."]}, "run_times": {"this_property": ["HSE06 single point with band energies (36 atoms, 20 k-points, bands at 5 k-points, spin-polarised): 4.2 min on 32 vCPUs (Intel Xeon)."]}}